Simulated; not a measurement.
{"formula": "SrBi2O(BO3)2", "space_group": "P6_3/m", "property": "large polarons", "method": {"name": "r²SCAN+rVV10, by Fröhlich's model and Feynman's solution of it, from the band masses, the Born charges and the vibrations at Γ, with the response to a field in r²SCAN", "program": "dft", "known_error": "In our tests on six simple semiconductors and halides, the electrons' coupling lay within 20% of the value that follows from measurements in five (listed by Devreese, arXiv:cond-mat/0004497) and was half of it in CuCl (whose measured phonon we took from memory), and holes, edges of d or f bands and compounds of Pb, Bi or Po weren't tested."}, "notes": ["Spin–orbit coupling is left out. Where an edge is made of the levels of Bi, other than s levels, it can change that carrier's mass severalfold, and the other values change with the mass.", "Masses are in electron masses, at the polar phonons' energy from each band edge, and α is the Fröhlich coupling. The model leaves out short-range forces, which can trap a carrier whatever its α.", "The remaining notes are on the crystal's structure and ground state.", "Without spin–orbit coupling, a wide gap in r²SCAN+rVV10 of an oxide of Bi is typically within about 10% of the measured edge of absorption.", "With spin–orbit coupling a gap in r²SCAN+rVV10 is usually too narrow, so it needn't be nearer the real one than the gap without."], "caution": "The crystal's structure or ground state is in some doubt; see the notes after the results.", "structure": {"cell": {"a": 9.117, "c": 12.777}, "sites": [["Sr", "6h", 0.0471, 0.3721, 0.25], ["Bi", "12i", 0.0306, 0.3438, 0.5877], ["B", "4e", 0, 0, 0.1162], ["B", "4f", "1/3", "2/3", 0.0801], ["B", "4f", "1/3", "2/3", 0.6337], ["O", "6h", 0.038, 0.6627, 0.25], ["O", "12i", 0.0295, 0.8663, 0.6153], ["O", "12i", 0.175, 0.5225, 0.0808], ["O", "12i", 0.2023, 0.699, 0.6313]], "relaxed_in": "r²SCAN+rVV10", "starting_structure": "a calculated one from the Materials Project"}, "values": {"electron_frohlich_coupling": 4.95, "electron_polaron_binding_meV": 261, "electron_polaron_mass_m_e": 10, "hole_frohlich_coupling": 3.43, "hole_polaron_binding_meV": 176, "hole_polaron_mass_m_e": 2.8, "mean_longitudinal_polar_phonon_meV": 49}, "ground_state": {"method": "r²SCAN+rVV10", "program": "dft", "energy_above_hull_meV_per_atom": 0, "magnetic_order": "none"}, "notes_on_the_results": {"notes": ["ε∞ is 4.59 and ε₀ is 23.8, and 1/ε∞ − 1/ε₀, as a mean over directions, is 0.175. The longitudinal polar modes that screen most lie between 24 and 151 meV. One mean stands for them only roughly.", "Electrons, at A: the conductivity mass is 2.6, and α uses ⟨√m⟩² = 2.6, over 2 bands. Summed over the polar modes, α is 4.95, and with a mean phonon of 49 meV the length √(ħ/2mω) is 5.4 Å. The polaron is bound by 261 meV, and its mass is 10. The bands' mixing, which is left out, would make the polaron heavier. So heavy a carrier, with so short a length, may really be a small polaron, which this model doesn't describe.", "Holes, at M: the conductivity mass is 1.1, and α uses ⟨√m⟩² = 1.3. Summed over the polar modes, α is 3.43, and with a mean phonon of 49 meV the length √(ħ/2mω) is 7.8 Å. The polaron is bound by 176 meV, and its mass is 2.8. With the band's anisotropy, the coupling is taken to add to the polaron's mass as α = 3.92 would in a round band. By direction and band, the masses run from about 0.65 to 3.1 or more, so one mass stands for them only roughly.", "The remaining notes are on the crystal's structure and ground state.", "The ground state's band edges weren't searched for again with spin–orbit coupling, so its gap with that may be too wide."]}, "run_times": {"this_property": ["r²SCAN+rVV10 finite-difference Γ-point phonons with their ground state (72 atoms, 18 k-points): 9.8 min on 16 vCPUs (AMD EPYC).", "r²SCAN DFPT permittivity and Born charges with their ground state (72 atoms, 18 k-points, further k-points of its own for the field's response): 2.8 min on 16 vCPUs (Intel Xeon).", "r²SCAN+rVV10 single point with band energies, 2 runs (72 atoms, 18 k-points): 75 s (bands at 49 k-points) and 75 s (bands at 91 k-points) on 16 vCPUs (Intel Xeon).", "Together these used 4.0 vCPU-hours."]}}